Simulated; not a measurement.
{"formula": "CaZrO3", "space_group": "Pnma", "property": "the elastic constants, and the bulk, shear and Young's moduli", "method": {"name": "small strains, starting from the crystal as relaxed in SCAN", "program": "VASP 6.6.1", "run_in": "SCAN", "as_run": ["VASP strained the relaxed crystal, in SCAN."], "in_general": "The cell is strained slightly along each independent direction, its atoms are relaxed, and the elastic constants are read from the stresses, in the ground state's own method and magnetic order. The moduli are Hill's means for a dense polycrystal at 0 K. They say how a perfect crystal gives at first, and nothing of when it yields or breaks. Our DFT code, VASP or ABINIT gives the forces and stresses, and our own scripts fit the constants to them. Outside our DFT code they also relax the atoms, and they correct VASP's stress for its cutoff."}, "notes": ["VASP strained the relaxed crystal, in SCAN."], "structure": {"cell": {"a": 5.766, "b": 7.996, "c": 5.574}, "sites": [["Ca", "4c", 0.0517, 0.25, 0.4852], ["Zr", "4a", 0, 0, 0], ["O", "4c", 0.4574, 0.25, 0.6112], ["O", "8d", 0.2017, 0.5589, 0.6995]], "relaxed_in": "SCAN", "starting_structure": "a measured one from the Crystallography Open Database"}, "values": {"bulk_modulus_in_GPa": 167, "shear_modulus_in_GPa": 96, "Young's_modulus_in_GPa": 241}, "notes_on_the_results": {"notes": ["Elastic constants in GPa (atoms relaxed under strains of about 1%, x along a and y in the plane of a and b): C₁₁ = 319, C₁₂ = 92.3, C₁₃ = 123, C₂₂ = 293, C₂₃ = 89.7, C₃₃ = 283, C₄₄ = 85.6, C₅₅ = 102, C₆₆ = 96.1.", "A polycrystal, by Hill's mean: bulk modulus 167 GPa, shear modulus 95.7 GPa, Young's modulus 241 GPa, Poisson's ratio 0.26."]}, "run_times": {"this_calculation": ["The learned potential PET-OMat, finite-difference Hessian to precondition DFT's relaxation, 7 runs (20 atoms): 8 to 15 s each on 4 vCPUs, summing to 93 s.", "VASP, SCAN relaxation in a fixed cell for the elastic constants, 7 runs (20 atoms, 72 k-points): from 7.1 min (3 steps) to 42 min (6 steps) on 16 vCPUs, summing to 1.9 h.", "Together these used 30 vCPU-hours."]}}